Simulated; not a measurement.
{"formula": "Al", "space_group": "Fm-3m", "property": "sound speeds, the Debye temperature, and rough estimates of the thermal conductivity", "method": {"name": "Christoffel's equation for sound, starting from the crystal as relaxed in LDA", "program": "dft", "run_in": "LDA", "by_quantity": ["Debye temperature, longitudinal speed of sound, transverse speed of sound: LDA, from the elastic constants"], "in_general": "The elastic constants, from strained cells in the ground state's own method, give the speeds and the Debye temperature. Cahill's model gives the conductivity of a glass, and Slack's formula a rough one for the crystal, with no scattering calculated and the anharmonicity guessed from Poisson's ratio. In our test on 51 measured crystals, with r²SCAN's elastic constants, Slack's was typically off by a factor of 2.6, either way. The ground state's own program gives the stresses. Our own scripts fit the elastic constants to them, and apply the published formulas."}, "structure": {"cell": {"a": 3.982}, "sites": [["Al", "4a", 0, 0, 0]], "relaxed_in": "LDA", "starting_structure": "a measured one from the Crystallography Open Database"}, "values": {"longitudinal_sound_speed_of_a_polycrystal_in_km/s": 6.77, "shear_sound_speed_of_a_polycrystal_in_km/s": 3.43, "Debye_mean_of_the_sound_speeds_in_km/s": 3.85, "highest_sound_speed_in_any_direction_in_km/s": 6.88, "lowest_sound_speed_in_any_direction_in_km/s": 3.21, "acoustic_impedance_of_a_polycrystal_in_MRayl": 19.2, "Debye_temperature_from_the_elastic_constants_in_K": 456, "least_lattice_thermal_conductivity_at_300_K_by_Cahill's_model_in_W/(m_K)": 1.02, "lattice_thermal_conductivity_at_300_K_by_Slack's_formula_in_W/(m_K)": null}, "notes_on_the_results": {"notes": ["Sound, from the elastic constants by the DFT code's LDA: in a polycrystal 6.77 km/s lengthwise and 3.43 in shear, from a bulk modulus of 85.4 GPa, a shear modulus of 33.5 GPa and a density of 2.84 g/cm³. Its acoustic impedance is 19.2 MRayl.", "The three waves' speeds in km/s are 6.62, 3.59 and 3.59 along a. Over all directions they range from 3.21 to 6.88.", "Debye temperature: 456 K, from a mean speed of 3.85 km/s, which is over the single crystal's directions and weights the slowest waves most.", "Cahill's model gives 1.02 W/(m K) at 300 K for the conductivity that its lattice would have as a glass, which is roughly the least that it could have.", "In LDA it is a metal, whose electrons carry and scatter heat, so Slack's estimate is left out."]}, "run_times": {"this_calculation": ["LDA relaxation in a fixed cell for the elastic constants, 2 runs (1 atom, 29×29×29 k-mesh, 1 step): 4 s each on 4 vCPUs (AMD EPYC)."]}}